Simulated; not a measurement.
{"formula": "CaV4S8", "space_group": "Cm", "property": "effective masses", "method": {"name": "r²SCAN without spin–orbit coupling or phonons, as the bare bands' conductivity masses, averaged over each edge's carriers at 300 K", "program": "The DFT code and BoltzTraP2 26.3.1", "known_error": "Our tests don't cover masses that fail their checks, or that are from a gap under 0.1 eV."}, "notes": ["Carrier masses, by BoltzTraP2 on the DFT code's bands in r²SCAN without spin–orbit coupling, whose gap is 0.07 eV. They are averaged over the carriers in all of a band edge's valleys at 300 K, with one relaxation time. Below, k is in the reciprocal axes of the conventional cell. The figures in these notes are only a guide, and aren't given as values.", "The remaining notes are on the crystal's structure and ground state.", "r²SCAN can choose the wrong magnetic order, or give one to a crystal that really has none."], "caution": "Some of these results are doubtful; see the notes after them.", "structure": {"cell": {"a": 11.685, "b": 6.883, "c": 7.68, "beta": 119.91}, "sites": [["Ca", "2a", 0, 0, 0], ["V", "2a", 0.0012, 0, 0.5185], ["V", "2a", 0.4945, 0, 0.499], ["V", "4b", 0.2207, 0.274, 0.4898], ["S", "2a", 0.2186, 0, 0.7045], ["S", "2a", 0.2533, 0, 0.3138], ["S", "2a", 0.7206, 0, 0.7233], ["S", "2a", 0.7407, 0, 0.2847], ["S", "4b", 0.462, 0.2485, 0.6945], ["S", "4b", 0.4889, 0.252, 0.2846]], "relaxed_in": "r²SCAN", "starting_structure": "a calculated one from the Alexandria database"}, "values": {"electron_mass_mₑ": null, "hole_mass_mₑ": null}, "ground_state": {"method": "r²SCAN", "program": "dft", "energy_above_hull_meV_per_atom": 28, "magnetic_order": "ferromagnetic", "kind_of_order_is_decided_in_this_method": false}, "notes_on_the_results": {"notes": ["Electrons, whose edge lies at Γ: 1.11 mₑ along a, 4.33 along b and 7.60 normal to the ab plane, with a harmonic mean of 2.37. Their density-of-states mass, that of one band with both spins which would hold as many carriers as all their valleys do, is 1.83 mₑ. At the edge's own wavevector, the next band of its spin lies 0.26 eV higher. Among the states within 0.1 eV of the edge, that vertical distance falls to about 0.16 eV. The other spin's edge lies about 0.53 eV higher.", "Holes, whose edge lies at a point near k = (0, 0.44, 0.5): 2.54 mₑ along b, 4.57 at 14° from [10−1] and 8.19 at 13° from [101], with a harmonic mean of 4.09. Their density-of-states mass, that of one band with both spins which would hold as many carriers as all their valleys do, is 3.35 mₑ. At the edge's own wavevector, the next band of its spin lies 0.21 eV lower. Among the states within 0.1 eV of the edge, that vertical distance falls to about 0.11 eV. The other spin's edge lies about 0.45 eV lower.", "With a gap under 0.1 eV the masses are unsure, since a slight error in the levels could close it, or change a light mass greatly.", "The remaining notes are on the crystal's structure and ground state.", "The crystal's relaxation began in space group R-3m with 13 atoms in the primitive cell, and didn't keep that symmetry.", "The magnetic order is undecided, since an order that lay near or below parallel spins in rougher runs has no final run on this structure.", "The gap depends on the magnetic order: on the k-points of the final runs in r²SCAN, an order with opposed spins at +12.5 meV per V has a gap of about 0.4 eV, where the given order has none.", "Calculated moments can open a gap as narrow as this crystal's in one that is really a metal, as r²SCAN's do in TaSe₂, though a real gap may also be wider."]}, "run_times": {"this_property": ["r²SCAN single point with band energies, 6 runs (13 atoms, 336 k-points, spin-polarised): from 29 s (bands at 1 k-point) to 91 s (bands at 320 k-points) on 16 vCPUs (AMD EPYC), summing to 6.5 min.", "BoltzTraP2, band interpolation and Boltzmann transport (13 atoms, 6 bands, 564 irreducible k-points): 6 s on 4 vCPUs (AMD EPYC).", "Together these used 1.8 vCPU-hours."]}}